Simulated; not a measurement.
{"material": "Ti(0001) on NiSi(011) (MnP structure)", "family": "metal films on ceramics with which they would react", "design": {"metal": "Ti(0001)", "substrate": "NiSi(011)"}, "interface": "Ti(0001) on NiSi(011) (MnP structure)", "metal_structure": "hcp", "model": "A clean film on a clean face, at 0 K. It is strained to a common cell with at least six of its atoms to a layer, and never to a smaller one or a multiple of that, even where the two lattices match, so it usually meets the face at many different sites. The work of adhesion is the work to part them, or twice the metal's surface energy if that is less. The contact angle follows from it by the Young–Dupré equation.", "method": "r²SCAN+rVV10 with PAW at 450 eV, in the DFT code. The learned potential PET-MAD searched for the face's reconstruction and the film's placing, and DFT relaxed the lowest that it found, with the ceramic's lower half held and the film's outer layers rigid. There is no dipole correction. Each material's crystal and surface energy, and an insulator's band edges, were calculated once beforehand, and aren't among this design's timed runs.", "check_against_measurements": {"summary": "This method failed its check. On 45 pairs that would react, changes in the work of adhesion were 1.3 J/m² from those of liquid drops, mostly read at second hand, where 0.45 was allowed and predicting none gives 0.94. Under half of the large changes had the right sign. The drops' works were divided by 0.78, for temperature. A real drop lies on the products of its reaction, while this film lies on the unreacted crystal. The angle was not scored, and the height and any barrier are unchecked.", "properties": {}}, "caution": "Some of these results are doubtful; see the notes after them.", "work_of_adhesion_J_per_m2": 4.37, "work_to_part_J_per_m2": 4.37, "work_to_part_before_sides_relax_J_per_m2": 5.32, "work_to_part_by_PET_MAD_J_per_m2": 3.99, "given_back_as_sides_relax_J_per_m2": {"film": 0.8, "ceramic": 0.15}, "contact_angle_degrees": 35, "metal_surface_energy_J_per_m2": 2.4, "ceramic_surface_energy_mean_of_both_faces_J_per_m2": 1.97, "first_layer_above_highest_ceramic_atom_angstrom": 1.46, "first_layer_to_nearest_ceramic_atom": {"Ti–Si": {"least_angstrom": 2.43, "mean_angstrom": 2.58, "film_atoms": 14, "film_atoms_near_the_least": 14, "near_means_within_angstrom": 0.35}, "Ti–Ni": {"least_angstrom": 2.45, "mean_angstrom": 2.85, "film_atoms": 14, "film_atoms_near_the_least": 7, "near_means_within_angstrom": 0.35}}, "in_the_top_angstrom_of_a_cell_of_the_bare_face": "2 Si and 4 Ni", "area_angstrom2": 99.2, "film_principal_strains": [0.0069, -0.0523], "angle_as_laid_between_film_shortest_in_plane_bond_and_face_shortest_repeat_degrees": 28.5, "k_mesh": [5, 2, 1], "crystals": ["NiSi is indexed in Pnma, with a = 5.106 Å, b = 3.337 Å, c = 5.549 Å, as DFT relaxed it. It started from the Crystallography Open Database's entry 2300558, which PET-MAD relaxed first."], "structure_relaxed_by_PET_MAD": {"cell_angstrom": [[5.106, 0.0, 0.0], [0.0, 19.424, 0.0], [0.0, 0.0, 27.324]], "elements": ["Si", "Si", "Si", "Si", "Si", "Si", "Ni", "Ni", "Ni", "Ni", "Ni", "Ni", "Ni", "Ni", "Ni", "Ni", "Ni", "Ni", "Si", "Si", "Si", "Si", "Si", "Si", "Si", "Si", "Si", "Si", "Si", "Si", "Ni", "Ni", "Ni", "Ni", "Ni", "Ni", "Ni", "Ni", "Ni", "Ni", "Ni", "Ni", "Si", "Si", "Si", "Si", "Si", "Si", "Si", "Si", "Si", "Si", "Si", "Si", "Ni", "Ni", "Ni", "Ni", "Ni", "Ni", "Ni", "Ni", "Ni", "Ni", "Ni", "Ni", "Si", "Si", "Si", "Si", "Si", "Si", "Ti", "Ti", "Ti", "Ti", "Ti", "Ti", "Ti", "Ti", "Ti", "Ti", "Ti", "Ti", "Ti", "Ti", "Ti", "Ti", "Ti", "Ti", "Ti", "Ti", "Ti", "Ti", "Ti", "Ti", "Ti", "Ti", "Ti", "Ti", "Ti", "Ti", "Ti", "Ti", "Ti", "Ti", "Ti", "Ti", "Ti", "Ti", "Ti", "Ti", "Ti", "Ti", "Ti", "Ti", "Ti", "Ti", "Ti", "Ti", "Ti", "Ti", "Ti", "Ti", "Ti", "Ti", "Ti", "Ti"], "positions_angstrom": [[3.425, 2.811, 5.5], [3.425, 9.286, 5.5], [3.425, 15.76, 5.5], [4.239, 6.049, 5.501], [4.239, 12.524, 5.501], [4.239, 18.999, 5.501], [0.003, 1.52, 6.281], [0.003, 7.994, 6.281], [0.003, 14.469, 6.281], [2.553, 4.756, 6.278], [2.553, 11.231, 6.278], [2.553, 17.706, 6.278], [5.042, 4.122, 6.485], [5.042, 10.596, 6.485], [5.042, 17.071, 6.485], [2.62, 0.884, 6.486], [2.62, 7.359, 6.486], [2.62, 13.834, 6.486], [0.93, 6.051, 7.211], [0.93, 12.526, 7.211], [0.93, 19.001, 7.211], [1.627, 2.815, 7.211], [1.627, 9.289, 7.211], [1.627, 15.764, 7.211], [3.5, 4.282, 8.248], [3.5, 10.757, 8.248], [3.5, 17.232, 8.248], [4.16, 1.044, 8.248], [4.16, 7.519, 8.248], [4.16, 13.994, 8.248], [0.041, 2.973, 8.989], [0.041, 9.448, 8.989], [0.041, 15.923, 8.989], [2.513, 6.211, 8.989], [2.513, 12.686, 8.989], [2.513, 19.161, 8.989], [5.073, 5.637, 9.317], [5.093, 12.125, 9.292], [5.072, 18.594, 9.33], [2.585, 2.405, 9.322], [2.584, 8.863, 9.329], [2.578, 15.355, 9.351], [0.952, 1.086, 10.122], [0.921, 7.556, 10.124], [0.92, 14.039, 10.178], [1.616, 4.33, 10.098], [1.681, 10.809, 10.058], [1.594, 17.281, 10.134], [4.181, 2.643, 11.059], [4.189, 9.086, 11.106], [4.193, 15.646, 11.127], [3.492, 5.912, 11.074], [3.504, 12.41, 11.082], [3.49, 18.872, 11.086], [0.023, 4.549, 11.856], [0.093, 11.051, 11.661], [0.016, 17.567, 11.98], [2.535, 1.355, 11.93], [2.462, 7.797, 11.91], [2.515, 14.344, 11.904], [2.634, 3.988, 12.122], [2.642, 10.455, 12.135], [2.596, 17.044, 12.166], [5.04, 0.82, 12.156], [5.04, 7.236, 12.204], [5.003, 13.748, 12.269], [0.975, 2.7, 12.902], [0.944, 9.258, 13.114], [1.034, 15.669, 13.006], [1.591, 5.844, 12.843], [1.675, 12.424, 12.873], [1.569, 18.942, 12.925], [4.586, 11.501, 14.022], [7.349, 10.993, 14.938], [5.595, 14.106, 14.971], [8.164, 13.667, 14.684], [6.379, 17.396, 14.873], [8.964, 16.16, 14.145], [6.33, 20.532, 14.883], [9.007, 19.013, 14.092], [6.469, 23.629, 14.868], [8.844, 22.019, 14.07], [6.377, 26.593, 14.878], [9.036, 25.039, 14.033], [5.389, 28.911, 15.571], [8.688, 28.012, 14.015], [6.538, 13.66, 17.36], [9.134, 12.297, 16.838], [6.462, 16.359, 17.251], [9.026, 15.11, 16.948], [6.456, 19.158, 17.195], [9.018, 17.843, 16.73], [6.482, 22.04, 17.182], [8.975, 20.622, 16.711], [6.447, 24.837, 17.223], [9.032, 23.437, 16.662], [6.43, 27.47, 17.438], [9.084, 26.348, 16.623], [6.386, 11.068, 17.394], [8.602, 28.998, 17.136], [5.383, 12.287, 19.511], [7.936, 10.9, 19.511], [5.383, 15.062, 19.511], [7.936, 13.675, 19.511], [5.383, 17.837, 19.511], [7.936, 16.45, 19.511], [5.383, 20.612, 19.511], [7.936, 19.224, 19.511], [5.383, 23.387, 19.511], [7.936, 21.999, 19.511], [5.383, 26.162, 19.511], [7.936, 24.774, 19.511], [5.383, 28.937, 19.511], [7.936, 27.549, 19.511], [6.234, 13.675, 21.824], [8.787, 12.287, 21.824], [6.234, 16.45, 21.824], [8.787, 15.062, 21.824], [6.234, 19.224, 21.824], [8.787, 17.837, 21.824], [6.234, 21.999, 21.824], [8.787, 20.612, 21.824], [6.234, 24.774, 21.824], [8.787, 23.387, 21.824], [6.234, 27.549, 21.824], [8.787, 26.162, 21.824], [6.234, 10.9, 21.824], [8.787, 28.937, 21.824]]}, "structure_relaxed_by_DFT": {"cell_angstrom": [[5.106, 0.0, 0.0], [0.0, 19.424, 0.0], [0.0, 0.0, 27.324]], "elements": ["Si", "Si", "Si", "Si", "Si", "Si", "Ni", "Ni", "Ni", "Ni", "Ni", "Ni", "Ni", "Ni", "Ni", "Ni", "Ni", "Ni", "Si", "Si", "Si", "Si", "Si", "Si", "Si", "Si", "Si", "Si", "Si", "Si", "Ni", "Ni", "Ni", "Ni", "Ni", "Ni", "Ni", "Ni", "Ni", "Ni", "Ni", "Ni", "Si", "Si", "Si", "Si", "Si", "Si", "Si", "Si", "Si", "Si", "Si", "Si", "Ni", "Ni", "Ni", "Ni", "Ni", "Ni", "Ni", "Ni", "Ni", "Ni", "Ni", "Ni", "Si", "Si", "Si", "Si", "Si", "Si", "Ti", "Ti", "Ti", "Ti", "Ti", "Ti", "Ti", "Ti", "Ti", "Ti", "Ti", "Ti", "Ti", "Ti", "Ti", "Ti", "Ti", "Ti", "Ti", "Ti", "Ti", "Ti", "Ti", "Ti", "Ti", "Ti", "Ti", "Ti", "Ti", "Ti", "Ti", "Ti", "Ti", "Ti", "Ti", "Ti", "Ti", "Ti", "Ti", "Ti", "Ti", "Ti", "Ti", "Ti", "Ti", "Ti", "Ti", "Ti", "Ti", "Ti", "Ti", "Ti", "Ti", "Ti", "Ti", "Ti"], "positions_angstrom": [[3.425, 2.811, 5.5], [3.425, 9.286, 5.5], [3.425, 15.76, 5.5], [4.239, 6.049, 5.501], [4.239, 12.524, 5.501], [4.239, 18.999, 5.501], [0.003, 1.52, 6.281], [0.003, 7.994, 6.281], [0.003, 14.469, 6.281], [2.553, 4.756, 6.278], [2.553, 11.231, 6.278], [2.553, 17.706, 6.278], [5.042, 4.122, 6.485], [5.042, 10.596, 6.485], [5.042, 17.071, 6.485], [2.62, 0.884, 6.486], [2.62, 7.359, 6.486], [2.62, 13.834, 6.486], [0.93, 6.051, 7.211], [0.93, 12.526, 7.211], [0.93, 19.001, 7.211], [1.627, 2.815, 7.211], [1.627, 9.289, 7.211], [1.627, 15.764, 7.211], [3.5, 4.282, 8.248], [3.5, 10.757, 8.248], [3.5, 17.232, 8.248], [4.16, 1.044, 8.248], [4.16, 7.519, 8.248], [4.16, 13.994, 8.248], [0.041, 2.973, 8.989], [0.041, 9.448, 8.989], [0.041, 15.923, 8.989], [2.513, 6.211, 8.989], [2.513, 12.686, 8.989], [2.513, 19.161, 8.989], [5.068, 5.622, 9.302], [5.086, 12.116, 9.278], [5.066, 18.577, 9.317], [2.583, 2.385, 9.306], [2.589, 8.844, 9.308], [2.58, 15.342, 9.337], [0.933, 1.078, 10.097], [0.908, 7.553, 10.104], [0.909, 14.041, 10.153], [1.624, 4.323, 10.074], [1.692, 10.801, 10.03], [1.601, 17.276, 10.112], [4.18, 2.616, 11.052], [4.178, 9.045, 11.121], [4.18, 15.619, 11.128], [3.48, 5.872, 11.079], [3.502, 12.373, 11.102], [3.472, 18.846, 11.083], [0.011, 4.517, 11.837], [0.091, 10.996, 11.625], [0.002, 17.552, 11.958], [2.529, 1.332, 11.886], [2.451, 7.747, 11.892], [2.507, 14.319, 11.914], [2.628, 3.947, 12.087], [2.621, 10.403, 12.094], [2.582, 17.018, 12.144], [5.027, 0.781, 12.124], [5.032, 7.181, 12.159], [5.011, 13.719, 12.23], [0.967, 2.661, 12.821], [0.918, 9.216, 13.065], [0.997, 15.658, 12.932], [1.581, 5.8, 12.788], [1.679, 12.376, 12.837], [1.566, 18.923, 12.869], [4.586, 11.452, 13.954], [7.355, 10.956, 14.888], [5.694, 14.071, 14.886], [8.251, 13.623, 14.61], [6.323, 17.38, 14.799], [8.933, 16.176, 14.152], [6.32, 20.533, 14.808], [8.985, 19.016, 14.1], [6.445, 23.58, 14.779], [8.845, 22.013, 14.045], [6.306, 26.571, 14.781], [9.004, 25.008, 14.049], [5.412, 28.902, 15.497], [8.665, 27.951, 14.036], [6.527, 13.677, 17.277], [9.136, 12.277, 16.823], [6.558, 16.348, 17.136], [9.154, 15.097, 16.907], [6.481, 19.151, 17.097], [9.107, 17.822, 16.671], [6.484, 22.024, 17.098], [9.022, 20.613, 16.623], [6.484, 24.807, 17.104], [9.093, 23.426, 16.575], [6.467, 27.424, 17.315], [9.115, 26.303, 16.615], [6.386, 11.073, 17.307], [8.621, 28.987, 17.109], [5.398, 12.281, 19.434], [7.952, 10.894, 19.434], [5.398, 15.056, 19.434], [7.952, 13.668, 19.434], [5.398, 17.831, 19.434], [7.952, 16.443, 19.434], [5.398, 20.606, 19.434], [7.952, 19.218, 19.434], [5.398, 23.381, 19.434], [7.952, 21.993, 19.434], [5.398, 26.156, 19.434], [7.952, 24.768, 19.434], [5.398, 28.931, 19.434], [7.952, 27.543, 19.434], [6.249, 13.668, 21.747], [8.803, 12.281, 21.747], [6.249, 16.443, 21.747], [8.803, 15.056, 21.747], [6.249, 19.218, 21.747], [8.803, 17.831, 21.747], [6.249, 21.993, 21.747], [8.803, 20.606, 21.747], [6.249, 24.768, 21.747], [8.803, 23.381, 21.747], [6.249, 27.543, 21.747], [8.803, 26.156, 21.747], [6.249, 10.894, 21.747], [8.803, 28.931, 21.747]]}, "notes_on_the_results": {"warnings": ["The first layer's atoms have moved sideways against one another by 0.7 Å in rms, so that layer has turned or rearranged under the rest of the film, and the results are for that structure. In PET-MAD this placing takes 3.99 J/m² to part, against a median of 3.92 for all 16.", "The ceramic's top, from which the height is taken, is at its highest Si, and 0.24 Å above the bare face's. Of the atoms in its outer 1 Å, 2 of 6 Si have risen by 0.11 to 0.24 Å, 3 of 12 Ni have risen by 0.11 to 0.18 Å and 1 of 12 Ni has sunk by 0.21 Å. The rest have kept their heights within 0.1 Å.", "The ceramic itself would cleave for less than the work of adhesion, at 3.94 J/m².", "By PET-MAD's energies of known phases, these two would react, by 0.54 eV an atom. This is their contact before any new phase has grown."]}, "run_times": ["search of a film's placings with PET-MAD (128 atoms): 127 s on 16 vCPUs (AMD EPYC).", "r²SCAN+rVV10 relaxation of a slab, 6 runs (56 to 128 atoms): 108 to 2,031 s each on 16 vCPUs (AMD EPYC, Intel Xeon)."]}